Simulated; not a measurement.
{"material": "amorphous Sb₅₈Ge₅S₃₇", "nominal_atomic_percent": {"Ge": 5.0, "S": 37.0, "Sb": 58.0}, "how_its_cells_were_made": "A learned potential (a NEP) cooled 6 melts of about 100 atoms (starting temperature 1200 K) at 0.7 K/ps, under 0.3 GPa, and another, PET-MAD, annealed them. VASP, in r²SCAN+rVV10 without spin, then relaxed each glass's atoms and volume at 0 K. The melts were cooled under a load, which was chosen to bring six trial glasses near their measured densities. So fast a quench leaves more disorder than a real glass has, and the composition may really crystallise or unmix.", "cell": "Number 2 of 6. One cell's values scatter about the glass's.", "atoms_in_the_cell": {"Ge": 5, "S": 37, "Sb": 58}, "structure": {"method": "A learned potential's quench, last relaxed in r²SCAN+rVV10 by our DFT code.", "cubic_cell_side_angstrom": 14.232, "positions_angstrom": {"Ge": [[11.99, 6.5, 10.74], [1.16, 1.91, 9.75], [5.17, 5.59, 13.55], [10.87, 11.2, 13.05], [14.11, 1.08, 13.17]], "S": [[10.23, 3.3, 5.26], [4.34, 3.56, 14.09], [11.2, 7.25, 4.63], [4.34, 13.14, 12.36], [9.87, 1.46, 2.24], [4.91, 7.06, 0.97], [2.89, 1.71, 7.48], [3.97, 7.08, 8.51], [3.75, 6.14, 11.95], [11.47, 8.32, 11.93], [2.91, 3.29, 10.4], [6.59, 0.16, 2.75], [1.22, 11.14, 9.7], [0.12, 9.54, 13.66], [2.1, 1.15, 13.44], [11.89, 1.0, 7.43], [10.96, 6.69, 0.78], [10.28, 5.22, 11.15], [12.7, 4.64, 2.94], [13.99, 6.05, 11.64], [0.87, 0.31, 4.61], [8.87, 10.05, 13.14], [7.94, 7.25, 7.71], [3.6, 9.52, 13.17], [13.76, 13.22, 12.47], [3.79, 6.57, 4.54], [10.18, 13.23, 13.77], [1.04, 8.64, 2.69], [14.04, 3.7, 8.62], [12.8, 1.62, 0.62], [7.09, 3.57, 3.53], [9.64, 9.77, 2.68], [1.72, 4.88, 2.24], [4.1, 2.56, 4.24], [7.24, 5.2, 12.88], [13.83, 2.59, 11.59], [12.17, 6.98, 8.59]], "Sb": [[12.51, 13.84, 10.43], [1.96, 2.4, 5.35], [6.32, 3.11, 11.59], [13.08, 11.15, 4.57], [1.02, 8.05, 10.83], [1.35, 12.22, 5.57], [13.52, 4.46, 6.29], [8.79, 3.05, 0.7], [2.6, 0.75, 1.6], [6.96, 11.01, 8.27], [8.35, 12.0, 2.41], [13.08, 5.45, 0.57], [4.08, 8.92, 6.88], [9.28, 8.75, 4.86], [1.1, 7.46, 0.53], [7.53, 5.08, 5.42], [6.6, 11.86, 12.44], [6.45, 7.61, 4.49], [5.49, 0.61, 9.67], [5.34, 9.4, 11.45], [8.43, 1.63, 4.24], [7.36, 1.08, 13.32], [1.98, 12.14, 1.66], [7.18, 7.91, 1.67], [8.4, 3.26, 9.48], [11.19, 13.28, 4.24], [1.25, 8.93, 6.46], [9.11, 7.8, 11.92], [1.51, 6.7, 8.31], [8.95, 9.06, 9.06], [5.16, 13.91, 0.6], [7.75, 13.08, 10.03], [7.23, 11.48, 5.01], [4.11, 11.02, 3.45], [5.2, 13.48, 4.59], [10.73, 10.29, 6.91], [10.84, 5.02, 7.29], [2.33, 4.11, 12.62], [11.66, 2.85, 9.07], [4.06, 4.71, 2.77], [6.02, 10.64, 1.28], [2.33, 11.61, 12.97], [13.46, 9.7, 9.24], [4.28, 10.74, 9.15], [3.73, 13.51, 7.8], [10.13, 0.61, 11.89], [9.38, 12.79, 6.44], [11.27, 2.93, 13.31], [10.43, 5.56, 2.93], [13.14, 12.45, 1.98], [5.31, 4.3, 7.14], [11.27, 11.29, 10.39], [12.33, 9.96, 0.8], [0.88, 13.18, 8.38], [1.28, 6.83, 4.31], [6.85, 1.87, 7.48], [12.33, 1.94, 5.18], [6.78, 5.67, 9.25]]}}, "density": {"method": "The volume that VASP's r²SCAN+rVV10 gave after the learned potential's quench.", "known_error": "It was about 4% under the measured density in 32 chalcogenide glasses and films.", "g_per_cm3": 4.96}, "thermal_conductivity": {"method": "Calculated by the harmonic theory of Allen and Feldman, in r²SCAN+rVV10 without spin, by our plane-wave PAW DFT code. That relaxed the cell's atoms again at its volume, to 0.003 eV/Å, and found its force constants by perturbation theory, at 300 eV and Γ. They were interpolated to 4×4×4 wavevectors. The long-ranged forces of the Born charges are left out in this cell, where the filled and empty levels at that k-point, which may be a defect's, lie within 0.5 eV, and the levels there are smeared by 0.05 eV. A mode's diffusivity sums its couplings to the others by the heat flux, and we gave that sum's delta function a Gaussian's standard deviation of 0.42 meV, which is four spacings of the lower half of the modes. The modes have Bose–Einstein statistics, and the structure is frozen at every temperature. Anharmonicity, the long free paths of sound waves, any electrons' heat and a film's interfaces are left out.", "known_error": "It usually reads low, and it failed its check on changes. For about 35 chalcogenide glasses and films at room temperature, it gave a median of about 0.75 of the measured value, and 0.6 to 1.15 for eight in ten. Most bulk selenides read about 0.7, as did Ge₂Sb₂Te₅, the best-measured film, while one laboratory's films and two Te-rich glasses mostly read high. It followed the changes among bulk Ge–Ga–Se glasses, but among like tellurides it did worse than assuming none. Other temperatures are unchecked, and many such glasses soften or crystallise below 600 K.", "at_300_k_w_per_m_k": 0.177, "along_x_y_and_z_at_300_k_w_per_m_k": [0.177, 0.184, 0.171], "by_temperature_w_per_m_k": {"100 K": 0.159, "150 K": 0.169, "200 K": 0.174, "250 K": 0.176, "300 K": 0.177, "400 K": 0.179, "500 K": 0.179, "600 K": 0.18}}, "run_times": ["r²SCAN+rVV10 relaxation, perturbation theory and Allen–Feldman sums in our DFT code (100 atoms): 777 s on 16 vCPUs (AMD EPYC)."]}